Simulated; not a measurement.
{"formula": "C12H16O2", "space_group": "P2_1/c", "property": "electric field gradients and quadrupole couplings", "method": {"name": "r²SCAN+rVV10", "program": "dft", "known_error": "In our tests on 74 crystals, 83 quadrupole couplings of various elements lay typically 10% from the measured ones, and within 25% four times in five, though small ones can be far off."}, "notes": ["The gradients are for atoms at rest. Vzz is the tensor's principal value of largest size. A coupling is the size of eQVzz/h, for the isotope's tabulated quadrupole moment Q (Stone, IAEA, INDC(NDS)-0833, 2021). A site's number counts its element's sites in the structure's order.", "Our tests had no ²H. Where water or a CH₃, NH₃ or NH₄ group turns, a measured coupling is an average, and can be far smaller.", "The remaining notes are on the crystal's structure and ground state.", "In a crystal of molecules, the gap in r²SCAN+rVV10 was typically 35 to 45% narrower than by G₀W₀ in our tests."], "caution": "Some of these results are doubtful; see the notes after them.", "values": {"sites": {"C1": {"Vzz_1e21_V_per_m2": 5.65, "asymmetry": 0.11}, "C2": {"Vzz_1e21_V_per_m2": 0.34, "asymmetry": 0.78}, "C3": {"Vzz_1e21_V_per_m2": -0.92, "asymmetry": 0.87}, "C4": {"Vzz_1e21_V_per_m2": 0.47, "asymmetry": 0.66}, "C5": {"Vzz_1e21_V_per_m2": 0.68, "asymmetry": 0.21}, "C6": {"Vzz_1e21_V_per_m2": 0.88, "asymmetry": 0.96}, "H1": {"Vzz_1e21_V_per_m2": 2.69, "asymmetry": 0.03, "isotope": "2H", "quadrupole_coupling_size_MHz": 0.186, "highest_NQR_line_MHz": 0.141}, "H2": {"Vzz_1e21_V_per_m2": 2.81, "asymmetry": 0.02, "isotope": "2H", "quadrupole_coupling_size_MHz": 0.194, "highest_NQR_line_MHz": 0.147}, "H3": {"Vzz_1e21_V_per_m2": 2.68, "asymmetry": 0.02, "isotope": "2H", "quadrupole_coupling_size_MHz": 0.185, "highest_NQR_line_MHz": 0.14}, "H4": {"Vzz_1e21_V_per_m2": 2.82, "asymmetry": 0.04, "isotope": "2H", "quadrupole_coupling_size_MHz": 0.195, "highest_NQR_line_MHz": 0.148}, "H5": {"Vzz_1e21_V_per_m2": 2.83, "asymmetry": 0.04, "isotope": "2H", "quadrupole_coupling_size_MHz": 0.195, "highest_NQR_line_MHz": 0.148}, "H6": {"Vzz_1e21_V_per_m2": 2.74, "asymmetry": 0.03, "isotope": "2H", "quadrupole_coupling_size_MHz": 0.19, "highest_NQR_line_MHz": 0.143}, "H7": {"Vzz_1e21_V_per_m2": 2.79, "asymmetry": 0.03, "isotope": "2H", "quadrupole_coupling_size_MHz": 0.193, "highest_NQR_line_MHz": 0.146}, "H8": {"Vzz_1e21_V_per_m2": 2.71, "asymmetry": 0.01, "isotope": "2H", "quadrupole_coupling_size_MHz": 0.187, "highest_NQR_line_MHz": 0.141}, "O": {"Vzz_1e21_V_per_m2": -16.6, "asymmetry": 0.27, "Vzz_axis": "at 90° to its shortest bond (to C)", "isotope": "17O", "quadrupole_coupling_size_MHz": 10.3, "highest_NQR_line_MHz": 3.05}}}, "structure": {"cell": {"a": 6.97, "b": 6.235, "c": 11.767, "beta": 115.76}, "sites": [["C", "4e", 0.0038, 0.0715, 0.317], ["C", "4e", 0.0879, 0.0951, 0.4587], ["C", "4e", 0.1122, 0.6355, 0.0183], ["C", "4e", 0.2366, 0.5692, 0.2439], ["C", "4e", 0.2757, 0.2462, 0.5134], ["C", "4e", 0.302, 0.6699, 0.1475], ["H", "4e", 0.0962, 0.7643, 0.9518], ["H", "4e", 0.229, 0.0944, 0.972], ["H", "4e", 0.2845, 0.0994, 0.7635], ["H", "4e", 0.2987, 0.652, 0.3344], ["H", "4e", 0.3343, 0.2385, 0.1153], ["H", "4e", 0.3245, 0.6578, 0.6652], ["H", "4e", 0.4056, 0.1895, 0.4928], ["H", "4e", 0.4505, 0.6038, 0.1521], ["O", "4e", 0.1151, 0.0511, 0.2616]], "relaxed_in": "r²SCAN+rVV10", "starting_structure": "a measured one from the Crystallography Open Database"}, "ground_state": {"method": "r²SCAN+rVV10", "program": "dft", "energy_above_hull_meV_per_atom": 147, "magnetic_order": "none"}, "notes_on_the_results": {"notes": ["By Löwdin's projections, O's p orbital along the axis of Vzz holds 1.84 electrons, and the two across it 1.45 each on average. These counts move charge from anions to cations, so they compare only between sites with like neighbours, and to about 0.03 electron. In our tests such counts followed large changes of a gradient, but not always those of about 10%.", "Where the asymmetry is near 1, Vzz's sign and axis say little.", "The remaining notes are on the crystal's structure and ground state.", "Its volume ends 6% smaller than in the measured structure from which it began. The calculation leaves out thermal and zero-point expansion."]}, "run_times": {"this_property": ["r²SCAN+rVV10 single point with electric field gradients (60 atoms, 90 k-points): 30 s on 16 vCPUs (Intel Xeon).", "r²SCAN+rVV10 single point (60 atoms, 90 k-points): 11 s on 16 vCPUs (AMD EPYC).", "Together these used 11 vCPU-minutes."]}}